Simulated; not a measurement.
{"material": "amorphous InGaZnO₄", "defect": "W in place of In", "method": "These results are calculated by density functional theory, in the hybrid HSE06 unless a key names another functional. The film is modelled by 6 periodic cells, with no surface, which were chosen from 8 for a low energy and a wide gap. First the learned potential PET-MAD-S 1.6 quenched them from the melt at about 60 K/ps, with springs to keep hot anions from pairing. r²SCAN then aged each by keeping whichever of over 100 local disturbances lowered it, and r²SCAN+rVV10 relaxed it to zero stress. Plain r²SCAN then relaxed its atoms once more. Each site is a random In atom of a cell. The film only relaxes about the defect, and isn't melted or annealed with it, so an impurity that was there during growth may be bonded otherwise. Our plane-wave PAW DFT code relaxed each charge at fixed volume and spin, first in r²SCAN (500 eV) from distorted starts and from the neighbouring charges' structures, and then in HSE06 (450 eV) from the best of those, at the k-point (¼, ¼, ¼), with Γ too for the band edges. Spin–orbit coupling and zero-point motion are left out. Charged cells have Kumagai and Oba's correction, and vertical levels that of Gake et al., both in our own code, with the film's dielectric constants from perturbation theory in r²SCAN, at Γ in one to three of its cells.", "known_error": "In our tests, mostly on vacancies, H and main-group guests in oxides and nitrides, a site's thermodynamic level in HSE06 moved by 0.05 eV in VASP at the same structures (root mean square), by 0.2 in a cell four times as large, and by 0.2 with 60% more starts, which moved a mean of six sites by 0.1. Most hardly moved, and a few by 1 eV or more. Those starts moved HSE06's vertical levels by 0.4 eV, and formation energies in both HSE06 and r²SCAN by 0.2, apart from two sites in Si₃N₄. Where we compared them, HSE06's gaps of such cells lay from about 1.5 eV under measured ones (SiO₂ and AlN) to about 1 over (Nb₂O₅), so whether a level near an edge is in a real film's gap isn't settled.", "check_against_measurements": "In HSE06, eleven vertical levels in amorphous oxides were 0.9 eV from measured absorption, photoemission and detrapping energies (root mean square), which misses our bar of 0.6, though an absorption also has the attraction that these leave out. The error in a change was 1.2 eV, against 2.1 for predicting none. HSE06's thermodynamic levels in two silicate glasses failed against redox potentials in melts: under 80% of pairs were in order, and changes were worse than predicting none. A melt compensates each charge and these cells don't, and the errors follow the defect's charge, by about 1 eV for each unit.", "definitions": "A level is the Fermi level at which two relaxed charges are equal in energy, whatever barrier lies between them. A vertical level keeps the atoms of its first charge, and has no attraction between electron and hole. Each method's edges are its own highest filled and lowest empty levels of the same cell with nothing added. They can be tail states, and they and the film's own traps can lie on the miscoordinated atoms that a fast quench leaves. U is the level at which a charge gains an electron less that at which it loses one. It is given only at sites where every carrier is on or beside the defect, and the spin on the W changes in both steps with no bond between anions made or broken, so its mean needn't be the difference of the mean levels. A carrier counts as spread if under about half of it lies in a sphere of 15 atoms' volume. So small a cell can't hold a shallow, hydrogen-like state. A state with no unpaired electron is spin-restricted. Each method has its own state of each charge, which is the lowest that it found, except that one with a spread carrier has to be 0.7 eV lower to count, and one with a carrier trapped elsewhere 0.5 eV. Charges that weren't tried can be lower, as the film itself can trap further carriers. A bond is any contact within 0.45 Å of the covalent radii's sum that no third atom bridges at over 80°. Formation energies have the Fermi level at the method's own valence edge, and exchange atoms with bcc W and tetragonal In. They leave out what the glass itself gained, where undoing the defect shows a gain. If the W held all the change, its formal valence would be the charge plus 3. An atom's spin or share is that in its Voronoi cell.", "charges_tried": ["+3", "+2", "+1", "0", "−1"], "site": "1 of 6", "place_angstrom": [10.15, 1.23, 0.97], "bonds_of_the_In_that_was_there_in_r2scan": "O at 2.05, O at 2.17, O at 2.19, O at 2.21, O at 2.22, O at 2.53 Å", "the_host_cells_atoms_by_number_of_bonds_in_r2scan": {"Ga": {"4": 6, "5": 8, "6": 1}, "In": {"5": 6, "6": 9}, "O": {"2": 1, "3": 20, "4": 38, "5": 1}, "Zn": {"4": 11, "5": 3, "6": 1}}, "structure_before_relaxing_made_from_the_r2scan_host": {"lattice_angstrom": [[10.942, -0.154, -0.306], [-0.154, 10.827, 0.158], [-0.302, 0.157, 10.75]], "positions_angstrom": {"Ga1": [3.92, 10.62, 8.98], "Ga2": [4.67, 2.75, 1.48], "Ga3": [8.18, 0.43, 5.32], "Ga4": [5.01, 9.77, 6.33], "Ga5": [0.41, 10.18, 9.8], "Ga6": [4.98, 7.7, 8.51], "Ga7": [7.88, 6.59, 10.1], "Ga8": [2.89, 10.76, 1.01], "Ga9": [5.82, 5.01, 3.67], "Ga10": [0.45, 5.38, 10.34], "Ga11": [8.26, 3.6, 6.56], "Ga12": [8.92, 6.56, 2.73], "Ga13": [6.26, 7.88, 3.9], "Ga14": [7.44, 6.81, 6.64], "Ga15": [8.37, 9.06, 1.46], "In16": [-0.2, 1.94, 5.29], "In17": [5.55, 2.37, 5.08], "In18": [5.66, 10.84, 2.97], "In19": [5.35, 5.43, 0.11], "In20": [1.69, 7.91, 7.05], "In21": [1.86, 0.28, 6.72], "In22": [2.35, 1.67, 3.27], "In23": [3.07, 6.03, 2.58], "In24": [0.12, 4.09, 2.6], "In25": [2.75, 7.51, -0.29], "In26": [2.45, 4.02, 5.53], "In27": [0.57, 8.9, 2.4], "In28": [7.82, 9.44, 8.82], "In29": [8.68, 3.73, 10.2], "O30": [9.84, 9.07, 9.24], "O31": [10.08, 5.34, 3.38], "O32": [4.79, 6.64, 4.02], "O33": [7.09, 9.92, 10.76], "O34": [3.82, 6.34, 9.24], "O35": [3.52, 3.52, 7.54], "O36": [9.29, 3.31, 8.1], "O37": [1.39, 9.42, 11.23], "O38": [9.79, 8.13, 3.26], "O39": [4.58, 4.26, 5.17], "O40": [9.6, 5.67, 9.81], "O41": [1.33, 4.12, 9.21], "O42": [6.87, 3.57, 4.03], "O43": [8.33, 0.29, 7.45], "O44": [0.33, 1.56, 7.42], "O45": [2.93, 1.9, 1.26], "O46": [1.66, 6.07, 0.93], "O47": [4.3, 7.04, 1.15], "O48": [4.81, 9.42, 4.46], "O49": [6.53, 3.07, 7.01], "O50": [3.78, 11.0, 7.17], "O51": [2.11, 4.25, 3.4], "O52": [8.77, 2.26, 5.42], "O53": [2.21, -0.34, 2.62], "O54": [9.93, 10.03, 1.48], "O55": [2.04, 1.89, 5.3], "O56": [8.43, 5.36, 6.09], "O57": [6.29, 0.52, 5.81], "O58": [7.02, 4.96, 10.36], "O59": [2.82, 0.84, 9.75], "O60": [5.72, 6.28, 7.21], "O61": [6.14, 7.41, 10.08], "O62": [4.22, 3.69, 10.53], "O63": [6.76, 8.94, 2.45], "O64": [2.45, 5.96, 6.43], "O65": [1.06, 6.87, 9.0], "O66": [7.18, 8.17, 5.47], "O67": [4.83, 4.52, 2.15], "O68": [5.95, 9.24, 7.88], "O69": [6.26, 1.79, 1.43], "O70": [7.18, 6.3, 3.23], "O71": [4.48, 1.68, 3.42], "O72": [1.47, 9.47, 5.53], "O73": [0.13, 1.08, 10.25], "O74": [8.47, 7.42, 11.72], "O75": [7.66, 0.65, 3.5], "O76": [-0.36, 7.47, 6.56], "O77": [9.75, 10.63, 5.23], "O78": [3.97, 8.96, 9.68], "O79": [1.44, 9.65, 8.36], "O80": [11.18, 1.84, 2.84], "O81": [5.44, 1.08, 9.13], "O82": [4.58, 10.18, 1.33], "O83": [0.31, 4.06, 5.92], "O84": [2.0, 7.68, 3.3], "O85": [8.15, 7.33, 8.29], "O86": [9.11, 3.06, 1.6], "O87": [3.84, 8.24, 6.88], "O88": [8.72, 1.49, -0.64], "O89": [0.32, 3.55, 0.58], "Zn90": [0.23, 3.51, 7.78], "Zn91": [1.79, 2.4, -0.31], "Zn92": [9.68, 1.3, 8.42], "Zn93": [5.19, 4.44, 7.19], "Zn94": [7.72, 2.47, 2.73], "Zn95": [6.65, 0.99, 10.67], "Zn96": [2.66, 5.19, 8.29], "Zn97": [6.65, 1.21, 7.69], "Zn98": [10.31, 8.85, 5.02], "Zn99": [5.57, 8.6, 0.63], "Zn100": [10.29, 5.62, 5.32], "Zn101": [4.0, 2.49, 9.1], "Zn102": [2.89, 9.17, 4.14], "Zn103": [4.2, 6.64, 5.83], "Zn104": [10.15, 7.34, 8.29], "W105": [10.15, 1.23, 0.97]}}, "gap_in_hse06_ev": 2.77, "gap_in_r2scan_ev": 1.57, "levels": [{"charges": "+3/+2", "above_valence_edge_in_hse06_ev": 2.67, "below_conduction_edge_in_hse06_ev": 0.1, "above_valence_edge_in_r2scan_ev": 1.78}, {"charges": "+2/+1", "above_valence_edge_in_hse06_ev": 3.04, "below_conduction_edge_in_hse06_ev": -0.27, "notes_on_hse06": ["Here it lies above the conduction edge, so charge +1 is at best metastable."]}, {"charges": "+1/0", "above_valence_edge_in_hse06_ev": null, "below_conduction_edge_in_hse06_ev": null, "notes_on_hse06": ["Here there is no value, as a carrier is spread over the cell at charge 0."]}, {"charges": "0/−1", "above_valence_edge_in_hse06_ev": null, "below_conduction_edge_in_hse06_ev": null, "notes_on_hse06": ["Here there is no value, as a carrier is spread over the cell at charge 0 and −1."]}], "vertical_levels": [{"from_charge": "+2", "to_charge": "+3", "above_valence_edge_in_hse06_ev": 1.06, "below_conduction_edge_in_hse06_ev": 1.71}, {"from_charge": "+1", "to_charge": "+2", "above_valence_edge_in_hse06_ev": 1.92, "below_conduction_edge_in_hse06_ev": 0.85}], "u_by_charge_in_hse06_ev": {"+2": 0.37}, "states_in_hse06": [{"charge": "+3", "unpaired_electrons": 0, "lowest_of_the_charges_tried_at_fermi_levels": "below 2.67 eV", "formation_energy_in_r2scan_ev": -4.83, "correction_included_in_hse06_ev": 1.15, "bonds_of_the_added_W": "O at 1.80, O at 1.80, O at 1.88, O at 1.99, O at 2.00, O at 2.11 Å", "unpaired_electrons_tried_in_either_method": [0], "starts": {"HSE06": 1, "r²SCAN": 7}, "largest_force_ev_per_angstrom": 0.015, "relaxed_positions_of_atoms_that_moved_over_0.15_angstrom": {"Ga1": [3.64, 10.5, 8.87], "Ga5": [0.66, 10.58, 9.66], "Ga9": [6.05, 5.09, 3.54], "Ga10": [0.3, 5.62, 10.23], "Ga12": [9.07, 6.67, 2.63], "Ga13": [6.41, 7.9, 3.95], "In16": [-0.33, 2.1, 5.06], "In20": [1.74, 7.91, 6.88], "In21": [1.69, 0.24, 6.63], "In23": [3.21, 5.97, 2.63], "In24": [0.38, 4.44, 2.41], "In27": [0.82, 8.73, 2.34], "In29": [8.51, 3.65, 10.17], "O30": [9.92, 9.63, 9.06], "O32": [4.98, 6.6, 4.02], "O38": [9.96, 8.31, 3.04], "O40": [9.46, 5.5, 10.18], "O41": [1.2, 4.29, 9.27], "O43": [8.14, 0.32, 7.42], "O44": [0.5, 1.32, 8.09], "O46": [1.48, 5.88, 1.08], "O50": [3.64, 10.98, 7.09], "O54": [9.44, 10.64, 1.77], "O55": [1.82, 1.87, 5.3], "O58": [6.91, 4.92, 10.27], "O59": [2.63, 0.68, 9.8], "O62": [3.93, 3.65, 10.59], "O65": [0.88, 7.03, 9.13], "O66": [7.42, 8.16, 5.46], "O70": [7.36, 6.39, 3.16], "O73": [0.37, 0.9, 11.08], "O74": [8.53, 7.59, 11.65], "O77": [9.83, 10.77, 5.37], "O79": [1.58, 9.58, 8.31], "O81": [5.21, 1.01, 9.1], "O83": [0.3, 3.98, 6.06], "O84": [2.16, 7.56, 3.39], "O85": [8.31, 7.42, 8.39], "O86": [9.13, 2.86, 1.51], "O88": [9.19, 1.41, -0.54], "O89": [0.37, 3.25, 0.72], "Zn90": [0.23, 3.32, 7.92], "Zn91": [2.16, 2.96, 0.0], "Zn92": [9.57, 1.16, 8.32], "Zn95": [6.05, 0.65, 10.79], "Zn97": [6.43, 1.22, 7.68], "Zn98": [10.32, 8.96, 4.91], "Zn104": [10.26, 7.91, 8.15], "W105": [10.29, 1.34, 0.98]}}, {"charge": "+2", "unpaired_electrons": 1, "carriers": "on or beside the defect", "lowest_of_the_charges_tried_at_fermi_levels": "above 2.67 eV", "formation_energy_in_r2scan_ev": -3.04, "correction_included_in_hse06_ev": 0.58, "bonds_of_the_added_W": "O at 1.84, O at 1.91, O at 2.03, O at 2.03, O at 2.05, O at 2.13 Å", "atoms_with_most_spin": [{"atom": "W105", "spin": 0.73}], "unpaired_electrons_tried_in_either_method": [1], "starts": {"HSE06": 2, "r²SCAN": 7}, "largest_force_ev_per_angstrom": 0.021, "relaxed_positions_of_atoms_that_moved_over_0.15_angstrom": {"Ga10": [0.4, 5.5, 10.25], "In24": [0.38, 4.34, 2.42], "O30": [9.83, 9.28, 9.17], "O38": [9.84, 8.26, 3.11], "O40": [9.54, 5.58, 9.97], "O46": [1.51, 5.81, 1.09], "O54": [9.79, 10.4, 1.56], "O65": [0.97, 6.95, 9.12], "O73": [0.15, 1.07, 10.5], "O86": [9.1, 2.78, 1.56], "O88": [8.9, 1.44, -0.57], "O89": [0.18, 3.31, 0.61], "Zn104": [10.19, 7.61, 8.18]}}, {"charge": "+1", "unpaired_electrons": 2, "carriers": "on or beside the defect", "correction_included_in_hse06_ev": 0.17, "bonds_of_the_added_W": "O at 1.98, O at 1.98, O at 2.07, O at 2.09, O at 2.11, O at 2.15 Å", "atoms_with_most_spin": [{"atom": "W105", "spin": 1.46}], "other_minima": [{"uncorrected_energy_over_this_in_hse06_ev": 0.16, "unpaired_electrons": 0, "carriers": "some spread over the cell"}, {"uncorrected_energy_over_this_in_hse06_ev": 0.28, "unpaired_electrons": 0}], "unpaired_electrons_tried_in_either_method": [0, 2], "starts": {"HSE06": 4, "r²SCAN": 14}, "largest_force_ev_per_angstrom": 0.034, "relaxed_positions_of_atoms_that_moved_over_0.15_angstrom": {"In24": [0.23, 4.2, 2.55], "O40": [9.55, 5.58, 9.94], "O54": [9.9, 10.28, 1.54], "O86": [9.17, 2.9, 1.57], "O89": [0.28, 3.35, 0.63], "Zn104": [10.16, 7.51, 8.2], "W105": [10.27, 1.37, 0.94]}}, {"charge": "0", "unpaired_electrons": 1, "carriers": "some spread over the cell", "bonds_of_the_added_W": "O at 1.88, O at 1.89, O at 1.90, O at 2.02, O at 2.08, O at 2.17 Å", "atoms_with_most_spin": [{"atom": "W105", "spin": 0.74}], "other_minima": [{"uncorrected_energy_over_this_in_hse06_ev": 0.13, "unpaired_electrons": 1}, {"uncorrected_energy_over_this_in_hse06_ev": 0.07, "unpaired_electrons": 3}, {"uncorrected_energy_over_this_in_hse06_ev": 0.44, "unpaired_electrons": 3}], "unpaired_electrons_tried_in_either_method": [1, 3], "starts": {"HSE06": 5, "r²SCAN": 16}, "largest_force_ev_per_angstrom": 0.029, "relaxed_positions_of_atoms_that_moved_over_0.15_angstrom": {"Ga5": [0.6, 10.56, 9.63], "Ga10": [0.36, 5.54, 10.21], "In16": [-0.29, 2.05, 5.05], "In24": [0.44, 4.45, 2.41], "O30": [9.88, 9.54, 9.1], "O38": [9.79, 8.26, 3.13], "O40": [9.51, 5.58, 9.94], "O43": [8.18, 0.28, 7.38], "O44": [0.47, 1.28, 8.05], "O46": [1.52, 5.83, 1.04], "O54": [9.77, 10.37, 1.61], "O55": [1.86, 1.86, 5.31], "O59": [2.7, 0.75, 9.75], "O65": [0.94, 6.98, 9.1], "O73": [0.31, 1.1, 10.85], "O77": [9.82, 10.73, 5.31], "O80": [11.19, 1.94, 2.69], "O85": [8.28, 7.43, 8.34], "O86": [9.02, 2.72, 1.53], "O88": [8.9, 1.38, -0.6], "O89": [0.12, 3.39, 0.63], "Zn90": [0.26, 3.29, 7.86], "Zn91": [1.83, 2.59, -0.15], "Zn92": [9.53, 1.18, 8.36], "Zn94": [7.66, 2.34, 2.8], "Zn97": [6.48, 1.2, 7.64], "Zn104": [10.26, 7.83, 8.18], "W105": [10.22, 1.37, 1.02]}}, {"charge": "−1", "unpaired_electrons": 2, "carriers": "some spread over the cell", "bonds_of_the_added_W": "O at 1.96, O at 1.98, O at 2.07, O at 2.09, O at 2.11, O at 2.16 Å", "atoms_with_most_spin": [{"atom": "W105", "spin": 1.47}], "other_minima": [{"uncorrected_energy_over_this_in_hse06_ev": 0.37, "unpaired_electrons": 0}, {"uncorrected_energy_over_this_in_hse06_ev": 0.39, "unpaired_electrons": 4}, {"uncorrected_energy_over_this_in_hse06_ev": 0.69, "unpaired_electrons": 0}], "unpaired_electrons_tried_in_either_method": [0, 2, 4], "starts": {"HSE06": 6, "r²SCAN": 14}, "largest_force_ev_per_angstrom": 0.037, "relaxed_positions_of_atoms_that_moved_over_0.15_angstrom": {"In24": [0.25, 4.21, 2.54], "O38": [9.73, 8.25, 3.15], "O54": [9.89, 10.31, 1.55], "O86": [9.16, 2.9, 1.57], "O89": [0.26, 3.37, 0.6], "Zn104": [10.16, 7.5, 8.21], "W105": [10.26, 1.38, 0.94]}}]}